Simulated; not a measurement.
{"formula": "AlF3", "space_group": "R-3c", "property": "a dopant's or impurity's charge states, levels and formation energy", "of": {"defect": "interstitial As"}, "series": ["Guests between the atoms in AlF3 (R-3c)", "As between the atoms in different crystals"], "results": {"r²SCAN": {"method": {"name": "r²SCAN supercell at one k-point, searched from several starting structures in PBEsol, corrected for its size, and set against HSE06's band edges", "program": "VASP 6.6.1 for the supercells and the alignment of the band edges, and our DFT code for the host's permittivities, gap in HSE06 and competing phases, with our own scripts for the search, the relaxations and the size correction", "known_error": "As it's run here, against 10 measured levels of interstitials (all in Si or Ge), this method was 0.08 eV off on average, or 7% of the gap (18% at worst), where guessing mid-gap is 27% off. Any that it didn't find in the gap (2) count as at its edge. That passed our mark. The tests of the method as it's run here weren't blind: the calculation, and our rules for which values count, were refined after results on those cases had been seen, though nothing was fitted to them. Formation energies were checked only for 8 interstitial 3d metals in Si, and were 0.43 eV (16%) from measured ones on average, and mostly too low.", "formation_energies": "They are VASP's, and aren't shifted to our DFT code's, since no repeat in that code gave one. Only one of the host's elements is set by our DFT code's formation energy of the host. VASP's PAW files here are lighter, and on 247 binary compounds such files' formation energies differed from our DFT code's by 2% on average, but by up to 0.6 eV an ion in oxides."}, "values": {"stable_charges": null, "transition_levels": null, "formation_energy_with_fermi_level_at_valence_band_top_eV": null, "formation_energy_with_fermi_level_in_mid_gap_eV": null}}, "HSE06": {"method": {"name": "HSE06 supercell at one k-point, with the atoms relaxed from where r²SCAN left them after a search in PBEsol, and also from where the other hybrid did, and corrected for its size", "program": "Our DFT code, after the semilocal runs in VASP 6.6.1, with our own scripts for the search, the relaxations and the size correction", "known_error": "As it's run here, against 9 measured levels of interstitials (all in Si or Ge), this method was 0.13 eV off on average, or 12% of the gap (28% at worst), where guessing mid-gap is 26% off. Any that it didn't find in the gap (2) count as at its edge. That missed our pass mark, since it lacked over a fifth of the levels. It gave no value for 1 more. The tests of the method as it's run here weren't blind: the calculation, and our rules for which values count, were refined after results on those cases had been seen, though nothing was fitted to them."}, "values": {"stable_charges": null, "transition_levels": null}}, "DD-RSH-CAM": {"method": {"name": "DD-RSH-CAM supercell at one k-point, with the atoms relaxed from where r²SCAN left them after a search in PBEsol, and also from where the other hybrid did, and corrected for its size", "program": "Our DFT code, after the semilocal runs in VASP 6.6.1, with our own scripts for the search, the relaxations and the size correction", "known_error": "As it's run here, against 9 measured levels of interstitials (all in Si or Ge), this method was 0.23 eV off on average, or 20% of the gap (54% at worst), and mostly too high, where guessing mid-gap is 26% off. Any that it didn't find in the gap (2) count as at its edge. That missed our pass mark, since it lacked over a fifth of the levels. It gave no value for 1 more. The tests of the method as it's run here weren't blind: the calculation, and our rules for which values count, were refined after results on those cases had been seen, though nothing was fitted to them."}, "values": {"stable_charges": null, "transition_levels": null}}}, "agreement": "No functional gave this defect settled charges or levels, so there are none to compare.", "explaining_quantities": {"about": "These are for the first supercell, and the charges that came out stable, except those whose energy is only an estimate. Each functional relaxes from the last one's structure, and stops once it's predicted to gain under 8 meV more (16 in r²SCAN, after its first step), so distances may be a few hundredths of an Å off its own minimum, or still the last one's. One k-point can split bonds that should be equal, by as much as 6% for a soft centre in a narrow gap, and so a splitting of that size doesn't show a real distortion. A guest's move off its site may be false too. Orbitals are Kohn–Sham ones at the supercell's one k-point, which misses the band edges, and count from that functional's own valence-band top with no correction for the cell's charge, so they aren't transition levels. The nearest atoms needn't all be bonded.", "host_band_edges_on_r²SCAN's_structure_with_the_mean_potentials_aligned": {"r²SCAN": {"valence_band_top_eV": 0.0, "conduction_band_bottom_eV": 9.08}, "HSE06": {"valence_band_top_eV": -1.18, "conduction_band_bottom_eV": 9.34}}, "r²SCAN": {"moments_and_shares": "within VASP's atomic spheres", "by_charge": {"+3": {"is_settled": false, "nearest_atoms_Å": {"F": [2.07, 2.08, 2.1, 2.1, 2.11, 2.12]}, "largest_move_of_a_host_atom_Å": 0.21, "the_cell's_moment_μB": 0, "highest_filled_orbital": {"eV": -0.26, "percent_on_the_guest": 0}, "lowest_empty_orbital": {"eV": 5.53, "percent_on_the_guest": 67}}, "+2": {"is_settled": false, "no_atom_moved_in_this_functional": true, "nearest_atoms_Å": {"F": [2.08, 2.09, 2.09, 2.58, 2.59, 2.59, 2.59, 2.59, 2.59]}, "largest_move_of_a_host_atom_Å": 0.15, "the_cell's_moment_μB": 1, "moment_on_the_guest_μB": 0.52, "highest_filled_orbital": {"eV": 3.94, "percent_on_the_guest": 69}, "lowest_empty_orbital": {"eV": 5.98, "percent_on_the_guest": 68}}, "+1": {"is_settled": false, "no_atom_moved_in_this_functional": true, "nearest_atoms_Å": {"F": [2.13, 2.13, 2.13, 2.68]}, "largest_move_of_a_host_atom_Å": 0.22, "the_cell's_moment_μB": 0, "highest_filled_orbital": {"eV": 5.32, "percent_on_the_guest": 71}, "lowest_empty_orbital": {"eV": 6.9, "percent_on_the_guest": 68}}, "0": {"is_settled": false, "nearest_atoms_Å": {"F": [1.79, 2.63], "Al": [2.28, 2.29]}, "largest_move_of_a_host_atom_Å": 1.97, "the_cell's_moment_μB": 1, "moment_on_the_guest_μB": 0.43, "highest_filled_orbital": {"eV": 4.09, "percent_on_the_guest": 66}, "lowest_empty_orbital": {"eV": 6.02, "percent_on_the_guest": 70}}, "-1": {"is_settled": false, "nearest_atoms_Å": {"F": [1.9, 2.67], "Al": [2.27, 2.29]}, "largest_move_of_a_host_atom_Å": 2.01, "the_cell's_moment_μB": 0, "highest_filled_orbital": {"eV": 5.42, "percent_on_the_guest": 64}, "lowest_empty_orbital": {"eV": 8.71, "percent_on_the_guest": 52}}, "-2": {"is_settled": false, "nearest_atoms_Å": {"Al": [2.28, 2.29], "F": [2.7, 2.76, 2.78, 2.78, 2.82]}, "largest_move_of_a_host_atom_Å": 2.64, "the_cell's_moment_μB": 1, "moment_on_the_guest_μB": 0.41, "highest_filled_orbital": {"eV": 5.99, "percent_on_the_guest": 68}, "lowest_empty_orbital": {"eV": 7.73, "percent_on_the_guest": 67}}}}, "HSE06": {"moments_and_shares": "Hirshfeld's and Voronoi's, in our DFT code", "by_charge": {"+3": {"is_settled": false, "nearest_atoms_Å": {"F": [1.98, 1.98, 1.99, 2.12, 2.12, 2.13]}, "largest_move_of_a_host_atom_Å": 0.28, "the_cell's_moment_μB": 0, "highest_filled_orbital": {"eV": 0.06, "percent_on_the_guest": 27}, "lowest_empty_orbital": {"eV": 7.88, "percent_on_the_guest": 54}}, "+2": {"is_settled": false, "nearest_atoms_Å": {"F": [2.07, 2.07, 2.07, 2.59]}, "largest_move_of_a_host_atom_Å": 0.15, "the_cell's_moment_μB": 1, "moment_on_the_guest_μB": 0.69, "highest_filled_orbital": {"eV": 4.5, "percent_on_the_guest": 61}, "lowest_empty_orbital": {"eV": 7.46, "percent_on_the_guest": 62}}, "+1": {"is_settled": false, "nearest_atoms_Å": {"F": [2.11, 2.12, 2.12, 2.67]}, "largest_move_of_a_host_atom_Å": 0.22, "the_cell's_moment_μB": 0, "highest_filled_orbital": {"eV": 6.08, "percent_on_the_guest": 62}, "lowest_empty_orbital": {"eV": 8.71, "percent_on_the_guest": 56}}, "0": {"is_settled": false, "nearest_atoms_Å": {"F": [1.77, 2.61], "Al": [2.27, 2.29]}, "largest_move_of_a_host_atom_Å": 1.99, "the_cell's_moment_μB": 1, "moment_on_the_guest_μB": 0.68, "highest_filled_orbital": {"eV": 4.75, "percent_on_the_guest": 63}, "lowest_empty_orbital": {"eV": 7.57, "percent_on_the_guest": 61}}, "-1": {"is_settled": false, "nearest_atoms_Å": {"F": [1.88, 2.67], "Al": [2.28, 2.28]}, "largest_move_of_a_host_atom_Å": 2.0, "the_cell's_moment_μB": 0, "highest_filled_orbital": {"eV": 6.19, "percent_on_the_guest": 58}, "lowest_empty_orbital": {"eV": 10.47, "percent_on_the_guest": 40}}, "-2": {"is_settled": false, "nearest_atoms_Å": {"Al": [2.28, 2.29], "F": [2.71, 2.75, 2.76, 2.78, 2.83, 2.85]}, "largest_move_of_a_host_atom_Å": 2.65, "the_cell's_moment_μB": 1, "moment_on_the_guest_μB": 0.65, "highest_filled_orbital": {"eV": 6.76, "percent_on_the_guest": 61}, "lowest_empty_orbital": {"eV": 9.28, "percent_on_the_guest": 56}}}}, "DD-RSH-CAM": {"moments_and_shares": "Hirshfeld's and Voronoi's, in our DFT code", "by_charge": {"+3": {"is_settled": false, "nearest_atoms_Å": {"F": [1.87, 1.88, 1.88, 2.19, 2.19, 2.22]}, "largest_move_of_a_host_atom_Å": 0.32, "the_cell's_moment_μB": 0, "highest_filled_orbital": {"eV": 0.85, "percent_on_the_guest": 40}, "lowest_empty_orbital": {"eV": 12.82, "percent_on_the_guest": 55}}, "+2": {"is_settled": false, "nearest_atoms_Å": {"F": [2.11, 2.11, 2.12, 2.55, 2.56, 2.58, 2.58, 2.58, 2.58, 2.58, 2.58, 2.58]}, "largest_move_of_a_host_atom_Å": 0.16, "the_cell's_moment_μB": 1, "moment_on_the_guest_μB": 0.71, "highest_filled_orbital": {"eV": 5.59, "percent_on_the_guest": 64}, "lowest_empty_orbital": {"eV": 12.22, "percent_on_the_guest": 63}}, "+1": {"is_settled": false, "nearest_atoms_Å": {"F": [2.17, 2.17, 2.18, 2.53, 2.54, 2.57]}, "largest_move_of_a_host_atom_Å": 0.22, "the_cell's_moment_μB": 0, "highest_filled_orbital": {"eV": 7.55, "percent_on_the_guest": 66}, "lowest_empty_orbital": {"eV": 13.44, "percent_on_the_guest": 57}}, "0": {"is_settled": false, "nearest_atoms_Å": {"F": [1.73, 2.6], "Al": [2.24, 2.27]}, "largest_move_of_a_host_atom_Å": 2.04, "the_cell's_moment_μB": 1, "moment_on_the_guest_μB": 0.7, "highest_filled_orbital": {"eV": 6.25, "percent_on_the_guest": 66}, "lowest_empty_orbital": {"eV": 12.49, "percent_on_the_guest": 62}}, "-1": {"is_settled": false, "nearest_atoms_Å": {"F": [1.84, 2.65], "Al": [2.27, 2.28]}, "largest_move_of_a_host_atom_Å": 1.99, "the_cell's_moment_μB": 0, "highest_filled_orbital": {"eV": 7.96, "percent_on_the_guest": 61}, "lowest_empty_orbital": {"eV": 15.55, "percent_on_the_guest": 39}}, "-2": {"is_settled": false, "nearest_atoms_Å": {"Al": [2.28, 2.29], "F": [2.68, 2.75, 2.76, 2.77, 2.79]}, "largest_move_of_a_host_atom_Å": 2.63, "the_cell's_moment_μB": 1, "moment_on_the_guest_μB": 0.67, "highest_filled_orbital": {"eV": 8.45, "percent_on_the_guest": 64}, "lowest_empty_orbital": {"eV": 14.24, "percent_on_the_guest": 55}}}}}, "structure": {"host": {"relaxed_in": "r²SCAN", "relaxed_by": "our DFT code", "cell": {"a": 4.884, "c": 12.484}, "sites": [["Al", "6b", 0, 0, 0], ["F", "18e", 0.4135, 0, 0.25]], "starting_structure": "a measured one from the Crystallography Open Database"}, "defect_in_r²SCAN": {"supercell_vectors_Å": [[-4.884, -8.459, 0.0], [-9.768, 0.0, 0.0], [-4.884, -2.82, -8.323]], "the_16_nearest_atoms_from_the_guest_by_charge_Å": {"+3, not settled": [["F", 2.05, -0.01, -0.26], ["F", -1.04, -1.77, -0.27], ["F", -1.04, 1.8, -0.28], ["F", 0.41, -1.3, 1.6], ["F", 0.92, 1.02, 1.61], ["F", -1.35, 0.3, 1.61], ["F", 0.99, -1.02, -2.27], ["F", 0.38, 1.38, -2.27], ["F", -1.39, -0.35, -2.27], ["F", 1.42, 2.43, -0.32], ["F", 1.38, -2.45, -0.32], ["F", -2.82, 0.04, -0.32], ["Al", -0.01, 0.01, 2.97], ["Al", 2.61, 1.53, 0.74], ["Al", 0.0, -3.02, 0.73], ["Al", -2.63, 1.51, 0.74]], "+2, not settled": [["F", -2.08, -0.01, 0.0], ["F", 1.06, 1.8, -0.01], ["F", 1.05, -1.8, 0.0], ["F", 1.46, 0.37, 2.1], ["F", -0.4, -1.45, 2.11], ["F", -0.4, 1.44, -2.11], ["F", 1.46, -0.38, -2.1], ["F", -1.05, 1.07, 2.11], ["F", -1.05, -1.07, -2.11], ["F", -1.35, 2.35, 0.0], ["F", -1.36, -2.37, 0.0], ["F", 2.75, 0.0, 0.0], ["Al", -2.54, 1.48, 1.12], ["Al", 0.0, 2.94, -1.12], ["Al", -2.54, -1.49, -1.12], ["Al", -0.01, -2.94, 1.12]], "+1, not settled": [["F", 1.09, 1.83, 0.0], ["F", -2.13, 0.0, 0.0], ["F", 1.09, -1.84, 0.02], ["F", -1.33, 2.33, 0.01], ["F", -1.33, -2.34, 0.01], ["F", -0.42, 1.55, -2.22], ["F", -1.11, -1.17, -2.22], ["F", 2.75, -0.01, 0.01], ["F", 1.57, 0.39, 2.23], ["F", 1.59, -0.4, -2.22], ["F", -0.42, -1.55, 2.24], ["F", -1.11, 1.14, 2.25], ["Al", 0.02, -0.01, -3.1], ["Al", -2.5, 1.46, 1.14], ["Al", -2.51, -1.47, -1.11], ["Al", 0.01, 2.91, -1.11]], "0, not settled": [["F", 0.51, 1.11, 1.3], ["Al", 0.88, 1.48, -1.48], ["Al", -2.06, -0.22, 0.96], ["F", 1.78, -0.64, 1.82], ["F", -1.02, -1.26, 2.15], ["F", 2.4, 1.15, -0.41], ["F", -1.71, 1.27, 1.88], ["F", 1.23, 0.07, -2.58], ["F", -0.75, -1.69, -2.2], ["F", 0.31, 2.85, -0.42], ["F", -2.43, -1.61, -0.16], ["F", -2.81, 0.91, -0.27], ["F", -0.72, 1.68, -2.35], ["F", 2.73, -1.43, -0.31], ["Al", 3.16, -0.07, 0.78], ["F", -0.38, -3.23, -0.25]], "-1, not settled": [["F", 0.43, 1.28, 1.34], ["Al", 0.58, 1.7, -1.4], ["Al", -2.12, 0.15, 0.84], ["F", -1.22, -0.92, 2.18], ["F", 2.24, 1.47, -0.41], ["F", 1.8, -0.38, 2.01], ["F", -0.95, -1.43, -2.26], ["F", 1.02, 0.37, -2.63], ["F", 2.65, -1.16, -0.3], ["F", -2.63, -1.3, -0.21], ["Al", 2.94, 0.25, 0.76], ["F", -0.59, -2.98, -0.28], ["F", -1.83, 1.64, 1.82], ["Al", 0.44, -1.2, 2.87], ["F", 0.08, 3.13, -0.37], ["F", -0.95, 1.99, -2.37]], "-2, not settled": [["Al", -1.97, 0.39, 1.08], ["Al", 0.64, 1.92, -1.07], ["F", 1.29, 1.6, 1.75], ["F", -1.02, -1.32, -2.2], ["F", 1.09, 0.67, -2.46], ["F", -1.15, -0.75, 2.42], ["F", 1.76, -0.53, 2.15], ["F", 2.74, -0.82, -0.05], ["F", -2.67, -1.07, 0.04], ["F", -0.61, -2.81, 0.0], ["F", 2.33, 1.77, -0.34], ["Al", 2.69, 0.66, 1.11], ["F", -0.93, 2.29, -2.01], ["F", 1.5, -1.91, -2.06], ["F", -1.53, 1.87, 2.09], ["Al", -1.99, -2.34, -1.04]]}}}, "notes": {"on all the methods": ["Charges from +3 to −3 were calculated, in a supercell of 64 atoms whose images lie 9.8 Å apart. There, at one mean-value k-point, away from Γ, VASP relaxed 30 defect structures with PBEsol, and then, with r²SCAN, the best at each charge that the defect held. A relaxation stops, often at its first step in the second functional, once it is predicted to gain under 4 meV more in the first or 8 meV in the second (16 after its first step), and that gain is counted. One that runs out of steps may have up to 50 meV left. The size correction (after Kumagai and Oba) uses a static permittivity of 4.7 to 5.0 by axis.", "Only its likeliest places were calculated, so a lower one may have been missed.", "A guest that takes a host atom's site, and leaves that atom between the others, can count as this defect too, but the search often misses such forms. The values aren't compared with those of the two as separate defects, which may cost less.", "At a charge of 0 it has in effect taken one F's site in the first supercell, so the atom without a site is the host's.", "At a charge of −2 it has pushed one F so far that it may have taken that atom's site, and left that atom as the interstitial. The two may then cost less apart.", "Only the nearest neighbours are listed, so longer bonds may be left out.", "Every value leaves out spin–orbit coupling, which in r²SCAN hardly changes the host's gap.", "The host was relaxed with its symmetry kept. On a coarser k-mesh that both codes took, VASP's gap with the supercell's PAW files differs from our DFT code's in HSE06 by −0.041 eV (−0.4%), and in DD-RSH-CAM by −0.172 eV (−1.1%). The conduction-band bottom is set by our DFT code's gap, so depths below it from VASP's cells would change by as much against VASP's own.", "DD-RSH-CAM's share of exact exchange comes from the electronic permittivity in r²SCAN, and wasn't made self-consistent. Fitted to the screening in the random-phase approximation on r²SCAN's bands, its inverse range is 1.55 Å⁻¹.", "The search can miss a lower structure. In the quickest 59 settled defects of a random sample, twelve further random starting structures at each charge that they held lowered the least energy at some Fermi level by over 0.1 eV in 8, in r²SCAN's first supercell, and by up to 1.3 eV (26% of that gap). This record's search had no such random structures.", "To scale any error here, 0.1 eV is 0.95% of this crystal's gap in HSE06. The tests and other runs of ours that the methods' notes cite mostly used earlier builds of the programs."], "on r²SCAN": ["The band edges are HSE06's, by our DFT code, 10.5 eV apart, with the top placed by VASP. Aligned by the mean electrostatic potential, HSE06's valence-band top lies 1.18 eV below r²SCAN's, and its conduction-band bottom 0.26 eV above r²SCAN's, whose gap is 9.08 eV with the supercell's settings. Unless it is said below, a deep level stays put while those edges move, so its depth changes by that edge's shift.", "The defect's levels aren't settled, since at a charge of −3 a rearrangement reached the far half of the cell. Started from the same rearrangement, the perfect supercell gains nothing that matters in PBEsol, so the rearrangement is the defect's own, and reaches too far for this cell.", "The study goes on without counting those runs of the defect, so none of the numbers below is settled. That leaves no calculated state at a charge of −3, though one there may be stable. It may lie far lower, so any formation energy below may be far too high, and any charge beyond those that were calculated is a guess. As the Fermi level rises through the gap, the defect's charge goes from +3 to +2, then +1, then 0, then −1, then −2. (+3/+2) lies 3.56 eV above the valence-band top and 6.95 eV below the conduction-band bottom. (+2/+1) lies 5.62 eV above the valence-band top and 4.90 eV below the conduction-band bottom. (+1/0) lies 5.86 eV above the valence-band top and 4.66 eV below the conduction-band bottom. (0/−1) lies 7.23 eV above the valence-band top and 3.28 eV below the conduction-band bottom. (−1/−2) lies 9.46 eV above the valence-band top and 1.06 eV below the conduction-band bottom.", "At a charge of −2, with one unpaired electron and 72% of the atoms' spin on one As, it has 2 Al at 2.28 Å and 3 F at 2.70 to 2.78 Å, and one F atom has moved 2.6 Å away from it. At a charge of −1, it has 1 F at 1.90 Å and 2 Al at 2.28 Å, and one F atom has moved 2.0 Å off its site. At a charge of 0, with one unpaired electron and 74% of the atoms' spin on one As, it has 1 F at 1.79 Å, and one F atom has moved 2.0 Å away from it. At a charge of +1, it has 3 F at 2.13 Å. At a charge of +2, with one unpaired electron and 75% of the atoms' spin on one As, it has 3 F at 2.09 Å.", "Formation energy, not settled: 6.86 eV with the Fermi level in mid-gap (−7.22 eV at the valence-band top and 3.48 eV at the conduction-band bottom), under the conditions of growth that favour the defect most, with a chemical potential, counted from the element at 0 K, of 0.00 eV for As, in equilibrium with elemental As. Where the energy is below zero, the defect would form until it had moved the Fermi level.", "At a charge of +1 the defect can capture a hole from the valence-band top, which frees 5.62 eV. Its luminescence isn't settled, since its levels aren't, so these numbers are only for information. The atoms then move, by 2.0 amu^½ Å in mass-weighted distance, and give 1.76 eV to phonons, so the emission peaks at 3.85 eV. Of that relaxation, 0.72 eV is the correction for the cell's size, mostly for the ions' polarisation beyond it. The motion and its forces are only those within the cell. By the forces that set off that motion, the phonons' mean energy is 59 meV, and so the Huang–Rhys factor is 30. That makes the band 0.76 eV wide at half its height in the cold, and 0.84 eV at 300 K. The two states' parabolas cross 2.1 eV up, which is the classical barrier to capture without light. Any error in HSE06's gap passes into these energies.", "At a charge of −1 and −2 at least one starting structure didn't settle, or moved atoms too far out for this cell, and is left out. The search stops at a charge of +3, though the defect may have more electrons to lose. So a level may be missing, and the formation energy too high where the Fermi level is low.", "These further numbers aren't settled. A state at a charge of −3 isn't counted, since a rearrangement reached the far half of the cell. If it is counted, then by r²SCAN's own states, at +3, +2, +1, 0, −1, −2 and −3, (−2/−3) lies 0.87 eV below the conduction-band bottom.", "The chemical potentials rest on energies at 0 K in r²SCAN, by our DFT code, of the elements, the host and any competing phases, each relaxed within its symmetry and searched for lower magnetic states in small cells. Those phases were picked from lists of known and predicted crystals by earlier calculations and learned potentials' estimates, so one may have been missed. Unmeasured cells that seem to be only the host with a little of the guest weren't counted."], "on HSE06": ["The defect's levels aren't settled, since at a charge of −3 a rearrangement reached the far half of the cell. Started from the same rearrangement, the perfect supercell gains nothing that matters in PBEsol, so the rearrangement is the defect's own, and reaches too far for this cell. The study goes on without counting those runs of the defect, so none of the numbers below is settled. That leaves no calculated state at a charge of −3, though one there may be stable. It may lie far lower, so any formation energy below may be far too high, and any charge beyond those that were calculated is a guess.", "Our DFT code then relaxed the perfect cell and eight of the defect's structures in HSE06, on the same lattice. The perfect cell's atoms moved by up to 0.01 Å, which gained 0.02 eV, and the defect's structures were given the same moves beforehand. The valence-band top and the gap of 10.54 eV are HSE06's by our DFT code for the crystal's own cell, whose atoms were relaxed likewise, but on a k-mesh and with its symmetry kept. That widened the gap by 0.03 eV.", "At each structure's end our DFT code searched for a lower electronic state, with the net spin free. The atoms were held in that search, so it can miss a state that is lower only once they have moved. For the states that count it found none more than 0.03 eV lower.", "At a charge of −1 the defect was also relaxed from the structure and spin that it has in DD-RSH-CAM, which gave no clearly lower state that it holds tightly.", "As the Fermi level rises through the gap, the defect's charge goes from +3 to +2, then +1, then 0, then −1, then −2. (+3/+2) lies 3.74 eV above the valence-band top and 6.81 eV below the conduction-band bottom. (+2/+1) lies 5.55 eV above the valence-band top and 5.00 eV below the conduction-band bottom. (+1/0) lies 5.86 eV above the valence-band top and 4.69 eV below the conduction-band bottom. (0/−1) lies 7.21 eV above the valence-band top and 3.33 eV below the conduction-band bottom. (−1/−2) lies 9.45 eV above the valence-band top and 1.10 eV below the conduction-band bottom.", "Counting from the valence-band top, the study from r²SCAN's energies, in HSE06's gap of 10.52 eV on r²SCAN's structure, has (+3/+2) at 3.56 eV; (+2/+1) at 5.62 eV; (+1/0) at 5.86 eV; (0/−1) at 7.23 eV; (−1/−2) at 9.46 eV.", "At a charge of −2, with one unpaired electron and 65% of the atoms' spin on one As, it has 2 Al at 2.29 Å and 4 F at 2.71 to 2.78 Å, and one F atom has moved 2.6 Å away from it. At a charge of −1, it has 1 F at 1.88 Å and 2 Al at 2.28 Å, and one F atom has moved 2.0 Å off its site. At a charge of 0, with one unpaired electron and 68% of the atoms' spin on one As, it has 1 F at 1.77 Å, and one F atom has moved 2.0 Å away from it. At a charge of +1, it has 3 F at 2.12 Å. At a charge of +2, with one unpaired electron and 69% of the atoms' spin on one As, it has 3 F at 2.07 Å.", "The defect's own relaxation in HSE06 gained 0.09 eV at +3, 0.02 eV at +2, 0.01 eV at +1, 0.01 eV at 0, 0.02 eV at −1 and 0.02 eV at −2.", "At a charge of +1 the defect can capture a hole from the valence-band top, which frees 5.55 eV. Its luminescence isn't settled, since its levels aren't, so these numbers are only for information. The atoms then move, by 1.9 amu^½ Å in mass-weighted distance, and give 1.65 eV to phonons, so the emission peaks at 3.90 eV. Of that relaxation, 0.72 eV is the correction for the cell's size, mostly for the ions' polarisation beyond it. The motion and its forces are only those within the cell. By the forces that set off that motion, the phonons' mean energy is 60 meV, and so the Huang–Rhys factor is 27. That makes the band 0.74 eV wide at half its height in the cold, and 0.82 eV at 300 K. The two states' parabolas cross 2.3 eV up, which is the classical barrier to capture without light. Any error in HSE06's gap passes into these energies.", "At a charge of −1 and −2 at least one starting structure didn't settle, or moved atoms too far out for this cell, and is left out. The search stops at a charge of +3, though the defect may have more electrons to lose. So a level may be missing where the Fermi level is low.", "These further numbers aren't settled. A state at a charge of −3 isn't counted, since a rearrangement reached the far half of the cell before the hybrid's own relaxation. If it is counted, then by HSE06's own states, at +3, +2, +1, 0, −1, −2 and −3, (−2/−3) lies 0.97 eV below the conduction-band bottom."], "on DD-RSH-CAM": ["The defect's levels aren't settled, since at a charge of −3 a rearrangement reached the far half of the cell. Started from the same rearrangement, the perfect supercell gains nothing that matters in PBEsol, so the rearrangement is the defect's own, and reaches too far for this cell. The study goes on without counting those runs of the defect, so none of the numbers below is settled. That leaves no calculated state at a charge of −3, though one there may be stable. It may lie far lower, so any formation energy below may be far too high, and any charge beyond those that were calculated is a guess.", "Our DFT code then relaxed the perfect cell and eight of the defect's structures in DD-RSH-CAM, on the same lattice. The perfect cell's atoms moved by up to 0.14 Å, which gained 0.98 eV, and the defect's structures were given the same moves beforehand. The valence-band top and the gap of 15.53 eV are DD-RSH-CAM's by our DFT code for the crystal's own cell, whose atoms were relaxed likewise, but on a k-mesh and with its symmetry kept. That widened the gap by 0.12 eV. DD-RSH-CAM's share of exact exchange falls from 100% at short range to 51% at long range, which is the inverse of the crystal's electronic permittivity, and is half way between at 0.3 Å.", "At each structure's end our DFT code searched for a lower electronic state, with the net spin free. The atoms were held in that search, so it can miss a state that is lower only once they have moved. For the states that count it found none more than 0.03 eV lower.", "At a charge of −1 the defect was also relaxed from the structure and spin that it has in HSE06, which gave no clearly lower state that it holds tightly.", "As the Fermi level rises through the gap, the defect's charge goes from +3 to +2, then +1, then 0, then −1, then −2. (+3/+2) lies 6.78 eV above the valence-band top and 8.75 eV below the conduction-band bottom. (+2/+1) lies 8.61 eV above the valence-band top and 6.91 eV below the conduction-band bottom. (+1/0) lies 8.85 eV above the valence-band top and 6.68 eV below the conduction-band bottom. (0/−1) lies 10.58 eV above the valence-band top and 4.94 eV below the conduction-band bottom. (−1/−2) lies 12.84 eV above the valence-band top and 2.69 eV below the conduction-band bottom.", "Counting from the valence-band top, the study from r²SCAN's energies, in HSE06's gap of 10.5 eV, has (+3/+2) at 3.56 eV; (+2/+1) at 5.62 eV; (+1/0) at 5.86 eV; (0/−1) at 7.23 eV; (−1/−2) at 9.46 eV. That puts (+3/+2) 6.95 eV, (+2/+1) 4.90 eV, (+1/0) 4.66 eV, (0/−1) 3.28 eV and (−1/−2) 1.06 eV below HSE06's conduction-band bottom.", "At a charge of −2, with one unpaired electron and 68% of the atoms' spin on one As, it has 2 Al at 2.28 Å and 4 F at 2.68 to 2.77 Å, and one F atom has moved 2.6 Å away from it. At a charge of −1, it has 1 F at 1.84 Å, and one F atom has moved 2.0 Å off its site. At a charge of 0, with one unpaired electron and 71% of the atoms' spin on one As, it has 1 F at 1.73 Å, and one F atom has moved 2.0 Å off its site. At a charge of +1, it has 6 F at 2.17 to 2.57 Å. At a charge of +2, with one unpaired electron and 71% of the atoms' spin on one As, it has 5 F at 2.11 to 2.56 Å.", "The defect's own relaxation in DD-RSH-CAM gained 0.54 eV at +3, 0.27 eV at +2, 0.22 eV at +1, 0.38 eV at 0, 0.43 eV at −1 and 0.51 eV at −2.", "At a charge of +1 the defect can capture a hole from the valence-band top, which frees 8.61 eV. Its luminescence isn't settled, since its levels aren't, so these numbers are only for information. The atoms then move, by 1.9 amu^½ Å in mass-weighted distance, and give 1.75 eV to phonons, so the emission peaks at 6.86 eV. Of that relaxation, 0.74 eV is the correction for the cell's size, mostly for the ions' polarisation beyond it. The motion and its forces are only those within the cell. By the forces that set off that motion, the phonons' mean energy is 64 meV, and so the Huang–Rhys factor is 27. That makes the band 0.79 eV wide at half its height in the cold, and 0.86 eV at 300 K. The two states' parabolas cross 6.7 eV up, which is the classical barrier to capture without light. Any error in DD-RSH-CAM's gap passes into these energies.", "At a charge of −1 and −2 at least one starting structure didn't settle, or moved atoms too far out for this cell, and is left out. The search stops at a charge of +3, though the defect may have more electrons to lose. So a level may be missing where the Fermi level is low.", "These further numbers aren't settled. A state at a charge of −3 isn't counted, since a rearrangement reached the far half of the cell before the hybrid's own relaxation. If it is counted, then by DD-RSH-CAM's own states, at +3, +2, +1, 0, −1, −2 and −3, (−1/−3) lies 2.91 eV below the conduction-band bottom."]}, "run_times": ["HSE06 single point, with a search for lower states, in our DFT code (64 atoms): 109 s on 8 vCPUs (AMD EPYC).", "HSE06 relaxation, with a search for lower states, in our DFT code (64 atoms): 71 s on 8 vCPUs (AMD EPYC).", "HSE06 band edges of the host in our DFT code (8 atoms): 6 s on 16 vCPUs (AMD EPYC).", "HSE06 relaxation of the host's own cell in our DFT code (8 atoms): 19 s on 8 vCPUs (AMD EPYC).", "HSE06 band edges of the host in our DFT code (8 atoms): 10 s on 8 vCPUs (AMD EPYC).", "HSE06 relaxation, with a search for lower states, in our DFT code, 8 runs (65 atoms): 12 to 21 s each on one H200.", "DD-RSH-CAM single point, with a search for lower states, in our DFT code (64 atoms): 190 s on 8 vCPUs (AMD EPYC).", "DD-RSH-CAM relaxation, with a search for lower states, in our DFT code (64 atoms): 182 s on 8 vCPUs (AMD EPYC).", "DD-RSH-CAM band edges of the host in our DFT code (8 atoms): 11 s on 16 vCPUs (AMD EPYC).", "DD-RSH-CAM relaxation of the host's own cell in our DFT code (8 atoms): 32 s on 8 vCPUs (AMD EPYC).", "DD-RSH-CAM band edges of the host in our DFT code (8 atoms): 18 s on 8 vCPUs (AMD EPYC).", "DD-RSH-CAM relaxation, with a search for lower states, in our DFT code, 9 runs (64 to 65 atoms): 15 to 50 s each on one H200.", "HSE06 single point, with a search for lower states, in our DFT code (65 atoms): 11 s on one H200.", "DD-RSH-CAM single point, with a search for lower states, in our DFT code (65 atoms): 16 s on one H200."]}